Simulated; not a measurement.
{"formula": "Ba5Sb2O2", "space_group": "P4/mmm", "property": "band gap under pressure", "method": {"name": "r²SCAN+rVV10, from cells of slightly less and more volume with the shape and atoms relaxed, at 0 K", "program": "dft", "known_error": "In our tests of r²SCAN on nine mostly stiff crystals without moments, the gap's dE/d ln V was on average 1.0 eV from the measured one and its dE/dP 7 meV per GPa, though a soft crystal's error per GPa can be many times that."}, "notes": ["The slopes leave out spin–orbit coupling, which can change them.", "The remaining notes are on the crystal's structure and ground state.", "Without spin–orbit coupling, a narrow gap in r²SCAN+rVV10 of a compound of Sb, Te, Hg or Tl can be too wide as well as too narrow.", "With spin–orbit coupling a gap in r²SCAN+rVV10 is usually too narrow, so it needn't be nearer the real one than the gap without."], "caution": "Some of these results are doubtful; see the notes after them.", "structure": {"cell": {"a": 5.334, "c": 10.475}, "sites": [["Ba", "1a", 0, 0, 0], ["Ba", "4i", 0, 0.5, 0.2817], ["Sb", "1c", 0.5, 0.5, 0], ["Sb", "1d", 0.5, 0.5, 0.5], ["O", "2g", 0, 0, 0.2432]], "relaxed_in": "r²SCAN+rVV10", "starting_structure": "a calculated one from the Alexandria database"}, "values": {"gap_slope_with_pressure_meV_per_GPa": -21.1, "gap_slope_with_log_volume_eV": 0.89, "least_direct_gap_slope_with_log_volume_eV": 0.89, "hydrostatic_bulk_modulus_GPa": 42.2}, "ground_state": {"method": "r²SCAN+rVV10", "program": "dft", "energy_above_hull_meV_per_atom": 42, "band_gap_eV": 0.59, "band_gap_with_spin_orbit_eV": 0.43, "magnetic_order": "none"}, "notes_on_the_results": {"notes": ["With 2% less and more volume (steps of 0.02 in ln V), and the shape and atoms relaxed, the pressure changes by +0.88 and −0.81 GPa, which is a bulk modulus of 42.2 GPa. Each 1% of volume changes a by 0.31% and c by 0.39%.", "The r²SCAN+rVV10 gap changes by −19 meV when squeezed and by +17 meV when stretched, so dE/d ln V is 0.89 eV and dE/dP is −21.1 meV per GPa.", "The gap stays direct, so the least direct gap has nearly the same slope.", "A slope of under 1 eV in the volume is within the method's error, so even its sign is unsure."]}, "run_times": {"this_property": ["r²SCAN+rVV10 relaxation in a fixed cell, 5 runs (9 atoms, 128 k-points): from 4 s (1 step) to 9 s (3 steps) on 16 vCPUs (AMD EPYC), summing to 33 s.", "r²SCAN+rVV10 single point with band energies, 3 runs (9 atoms, bands at 15 k-points): from 10 s (72 k-points) to 10 s (64 k-points) on 4 vCPUs (Intel Xeon), summing to 30 s.", "Together these used 11 vCPU-minutes."]}}